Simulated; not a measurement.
{"formula": "Rb2CuVS4", "space_group": "Fddd", "property": "an insulator's quasiparticle gap, as photoemission measures it", "method": {"name": "G₀W₀, starting from the crystal as relaxed in r²SCAN+rVV10", "program": "dft", "settings": {"start": "r²SCAN"}, "as_run": ["G₀W₀ from r²SCAN, by the DFT code, on the structure that r²SCAN+rVV10 relaxed in the DFT code, with the screening's full dependence on frequency and without spin–orbit coupling or phonons."], "by_quantity": ["band gap, least direct gap: G₀W₀ from r²SCAN"], "in_general": "One step of many-body perturbation theory corrects a starting functional's band edges for screened exchange and correlation. Excitons, phonons and spin–orbit coupling, which usually lower absorption edges, are left out. Started from r²SCAN it averaged 0.1 eV above 24 simple solids' measured gaps, and started from HSE06 0.3, scattering by 0.2. From r²SCAN, shallow filled d levels left gaps too narrow, by 1.4 eV in CuCl and 0.5 in ZnO, probably partly because our basis is incomplete. The DFT code calculates the quasiparticle levels. Our own scripts extrapolate them in plane waves and k-points, interpolate the corrections onto the crystal's denser bands, and for heavy atoms may estimate spin–orbit coupling from its effect in r²SCAN."}, "notes": ["G₀W₀ from r²SCAN, by the DFT code, on the structure that r²SCAN+rVV10 relaxed in the DFT code, with the screening's full dependence on frequency and without spin–orbit coupling or phonons."], "caution": "Some of these results are doubtful; see the notes after them.", "structure": {"origin_choice": 2, "cell": {"a": 5.405, "b": 13.221, "c": 23.186}, "sites": [["Rb", "16g", 0.125, 0.125, 0.4462], ["Cu", "8a", 0.125, 0.125, 0.125], ["V", "8b", 0.125, 0.125, 0.625], ["S", "32h", 0.1073, 0.2801, 0.9286]], "relaxed_in": "r²SCAN+rVV10", "starting_structure": "a measured one from the Crystallography Open Database"}, "values": {"band_gap_by_G₀W₀_from_r²SCAN_in_eV": 2.49, "least_direct_gap_by_G₀W₀_from_r²SCAN_in_eV": 2.75, "excess_of_the_least_direct_gap_over_the_band_gap_by_G₀W₀_from_r²SCAN_in_eV": 0.26}, "notes_on_the_results": {"notes": ["Band gap by G₀W₀: 2.49 eV, indirect, from a point near k = (0.47, 0, 0) to Γ. The least direct gap is 2.75 eV, at a point near k = (0.47, 0, 0). Here k is in the reciprocal axes of the conventional cell.", "In r²SCAN without rVV10, G₀W₀'s two edge states lie 1.47 eV apart. With bare exact exchange in place of r²SCAN's exchange and correlation they would lie 11.9 eV apart, so screening takes back 9.4 eV. The quasiparticles' weights Z are 0.71 at the top and 0.70 at the bottom.", "Convergence: 40 k-points, with the screening and the empty bands cut off at 100 eV, give an unconverged 2.80 eV. Extrapolating the mesh, from 15 and 40 points, changes that by 0.00 eV. Extrapolating the basis, by runs with harder PAW files and cutoffs of up to 260 eV on a coarser mesh, and by a remainder that is fitted to higher cutoffs in small cells, changes it by −0.31 eV. An edge lies between the mesh's points, where the correction is interpolated. The numerical error is about ±0.07 eV, mostly from the basis."], "on_the_method": {"caveats": ["An edge lies between the mesh's points, where the correction is interpolated. The numerical error is about ±0.07 eV, mostly from the basis."], "uncertainty_of_the_calculation": {"band gap": "0.07 eV"}}}, "run_times": {"this_calculation": ["G₀W₀@r²SCAN quasiparticle energies with their ground state, 2 runs (16 atoms): 27 s (3 k-points, 2,067 bands, 165 eV screening cutoff) and 47 s (15 k-points, 1,015 bands, 100 eV screening cutoff) on 16 vCPUs.", "G₀W₀@r²SCAN quasiparticle energies with their ground state, 2 runs (16 atoms): 65 s (40 k-points, 1,015 bands, 100 eV screening cutoff) and 89 s (3 k-points, 4,017 bands, 260 eV screening cutoff) on 60 vCPUs (AMD EPYC).", "G₀W₀@r²SCAN quasiparticle energies with their ground state, 2 runs (16 atoms, 3 k-points): 14 s (1,015 bands, 100 eV screening cutoff) and 33 s (1,086 bands, 105 eV screening cutoff) on 4 vCPUs (AMD EPYC).", "r²SCAN+rVV10 single point with band energies (16 atoms, 20 k-points, bands at 4 k-points): 8 s on 4 vCPUs (AMD EPYC).", "r²SCAN single point (16 atoms, 20 k-points): 7 s on 4 vCPUs (AMD EPYC).", "r²SCAN single point (16 atoms, 160 k-points): 9 s on 16 vCPUs (AMD EPYC).", "r²SCAN single point with band energies (16 atoms, 20 k-points, bands at 44 k-points): 10 s on 16 vCPUs (AMD EPYC).", "r²SCAN single point with band energies, 4 runs (16 atoms, 20 k-points): from 7 s (bands at 7 k-points) to 11 s (bands at 29 k-points) on 4 vCPUs (AMD EPYC), summing to 32 s.", "r²SCAN+SOC single point with band energies (16 atoms, 20 k-points, with a search for the band edges over many further k-points): 23 s on 16 vCPUs (AMD EPYC).", "Together these used 3.2 vCPU-hours."]}}